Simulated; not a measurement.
{"formula": "Ag3(NO3)2(SCN)", "space_group": "P-1", "property": "Bader charges", "method": {"name": "r²SCAN, with Bader's analysis of the density", "program": "our DFT code", "known_error": "In our tests on over 100 crystals, our DFT code's and VASP's mean charges of an element differed by 0.01 e in the median, and by about 0.3 e at most, in perchlorates, where our DFT code's match a calculation with all the electrons."}, "notes": ["Sites are numbered by element in the order of the structure's list, and are given only where an element's atoms differ by 0.05 e or more.", "A Bader charge is not an oxidation state: in a salt it's usually smaller, and in an alloy it also counts how the atoms share the space.", "Our own script averages the atoms' charges, and gives any maximum of the density on a bond between two like atoms of a non-metal or metalloid to those atoms.", "The remaining notes are on the crystal's structure and ground state.", "r²SCAN puts Cu's and Ag's filled d levels too high, so such a compound's gap is typically 0.8 to 1.5 eV too narrow, and can close."], "structure": {"cell": {"a": 6.287, "b": 7.959, "c": 8.075, "alpha": 105.9, "beta": 93.64, "gamma": 91.57}, "sites": [["Ag", "1a", 0, 0, 0], ["Ag", "1d", 0.5, 0, 0], ["Ag", "2i", 0.0471, 0.648, 0.3143], ["Ag", "2i", 0.4502, 0.2728, 0.6342], ["C", "2i", 0.2748, 0.6073, 0.9388], ["N", "2i", 0.1711, 0.942, 0.6335], ["N", "2i", 0.265, 0.4851, 0.8179], ["N", "2i", 0.316, 0.3178, 0.2837], ["S", "2i", 0.2808, 0.7786, 0.1089], ["O", "2i", 0.0731, 0.8006, 0.6202], ["O", "2i", 0.1924, 0.0582, 0.7772], ["O", "2i", 0.2502, 0.9736, 0.5062], ["O", "2i", 0.2423, 0.3009, 0.1332], ["O", "2i", 0.2793, 0.4499, 0.4044], ["O", "2i", 0.4299, 0.2026, 0.3189]], "relaxed_in": "r²SCAN", "starting_structure": "a measured one from the Crystallography Open Database"}, "values": {"mean_charges_e": {"Ag": 0.7, "C": 0.6, "N": 0.14, "S": 0.22, "O": -0.56}, "charges_of_unlike_sites_e": {"Ag1": 0.68, "Ag2": 0.64, "Ag3": 0.7, "Ag4": 0.73, "N1": 0.88, "N2": -1.34, "N3": 0.88, "O1": -0.53, "O2": -0.58, "O3": -0.56, "O4": -0.54, "O5": -0.56, "O6": -0.56}, "mean_basin_volumes_Å3": {"Ag": 18.8, "C": 10.4, "N": 9.1, "S": 20.0, "O": 13.3}}, "ground_state": {"method": "r²SCAN", "program": "our DFT code", "energy_above_hull_meV_per_atom": 654, "magnetic_order": "none"}, "run_times": {"this_property": ["Our DFT code, r²SCAN single point with Bader charges (28 atoms, 96 k-points): 23 s on 16 vCPUs (AMD EPYC)."]}}